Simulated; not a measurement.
{"formula": "ScBi", "space_group": "P6_3/mmc", "property": "plasma frequency and Fermi velocity", "method": {"name": "r²SCAN+rVV10", "program": "The DFT code and BoltzTraP2 26.3.1", "known_error": "In our tests on 28 metals, its plasma frequencies missed the measured ones by 13% in the median and were mostly too high, most of all in the magnets Fe and FeSn, at 1.7 and 2.6 times the measured."}, "notes": ["BoltzTraP2 interpolated the bands from 180 irreducible k-points. The sums over the Fermi surface are at 300 K, without spin–orbit coupling. The plasma frequency is Drude's, unscreened. All electrons are taken to have one mean free path λ, which isn't calculated. Correlations that make electrons heavier are left out."], "structure": {"cell": {"a": 4.232, "c": 7.036}, "sites": [["Sc", "2a", 0, 0, 0], ["Bi", "2c", "1/3", "2/3", 0.25]], "relaxed_in": "r²SCAN+rVV10", "starting_structure": "a calculated one from the Alexandria database"}, "values": {"plasma_frequency_eV": 2.29, "rms_fermi_velocity_1e5_m_per_s": 5.3, "resistivity_times_mean_free_path_1e-16_ohm_m2": 54.4, "lowest_plasma_frequency_eV": 2.14, "highest_plasma_frequency_eV": 2.36, "resistivity_times_mean_free_path_along_best_axis_1e-16_ohm_m2": 50.0, "resistivity_times_mean_free_path_along_worst_axis_1e-16_ohm_m2": 66.0}, "ground_state": {"method": "r²SCAN+rVV10", "program": "dft", "energy_above_hull_meV_per_atom": 0, "magnetic_order": "none"}, "notes_on_the_results": {"notes": ["The plasma frequency is 2.36 eV in the ab plane and 2.14 along c, with a root mean square of 2.29. On their own k-mesh, these sums have 0.20 states per eV and atom at the Fermi level.", "The resistivity times λ is 50.0 × 10⁻¹⁶ Ω m² in the ab plane and 66.0 along c, with a harmonic mean of 54.4."]}, "run_times": {"this_property": ["r²SCAN+rVV10 single point with band energies, 3 runs (4 atoms, 486 k-points): from 6 s (bands at 64 k-points) to 15 s (bands at 320 k-points) on 4 vCPUs (AMD EPYC), summing to 28 s.", "BoltzTraP2, band interpolation and Boltzmann transport, 2 runs (4 atoms, 4 bands): 6 s (64 irreducible k-points) and 6 s (180 irreducible k-points) on 4 vCPUs (Intel Xeon).", "Together these used 2.7 vCPU-minutes."]}}